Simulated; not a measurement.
{"formula": "HfSnS3", "space_group": "Pnma", "property": "orbital make-up of the electronic states", "method": {"name": "r²SCAN+rVV10, with Löwdin's projections of the states", "program": "our DFT code", "known_error": "In our tests on 61 crystals, our DFT code and VASP agreed within 0.05 eV on a centre and 1 point on a share nine times in ten, but another choice of orbitals often changes a share by 10 to 60% of itself, and typically moves a centre by 0.1 eV, or by 0.3 for an early metal's d and 0.7 for a metal's p."}, "notes": ["Our DFT code projects the states on free atoms' orbitals, made orthogonal by Löwdin's method, and our own script averages over energy, so counts and shares are approximate.", "A shell's centre is the mean energy of the middle 80% of its filled states, over all its element's atoms, and its marks are the means around their 10% and 90% points. Its count includes its share of the bonds, so a formally empty shell has one too.", "Energies are from the valence-band top, and states are counted down to −17 eV. A shell may have gaps between its marks, so its centre is a mean and needn't be a level. Weight in a distant band can pull a mark far out, and the centre too.", "The shares of the highest filled and the lowest empty state are means over any states that are degenerate with them. Those within 0.3 eV can differ, since a flatter band nearby can outweigh that state.", "The rest of the states lies in shells that aren't named, such as most elements' outer s, or in no orbital, as between the atoms. Most metals' empty p shells aren't projected on, so their neighbours' counts and shares take in part of that weight.", "These states are calculated without spin–orbit coupling, which would split Hf 5d and Sn 5p.", "The remaining notes are on the crystal's structure and ground state.", "The gap in r²SCAN+rVV10 is typically 20 to 30% too narrow, by our tests."], "structure": {"cell": {"a": 9.232, "b": 3.694, "c": 13.888}, "sites": [["Hf", "4c", 0.1604, 0.25, 0.0498], ["Sn", "4c", 0.0439, 0.25, 0.6712], ["S", "4c", 0.0142, 0.25, 0.8933], ["S", "4c", 0.1723, 0.25, 0.4942], ["S", "4c", 0.2691, 0.25, 0.2158]], "relaxed_in": "r²SCAN+rVV10", "starting_structure": "a measured one from the Crystallography Open Database"}, "values": {"filled_shells": {"Hf 5d": {"electrons_per_atom": 2.6, "centre_eV": null, "lower_mark_eV": null, "upper_mark_eV": -1.6}, "Sn 5s": {"electrons_per_atom": 1.8, "centre_eV": -5.11, "lower_mark_eV": -9.2, "upper_mark_eV": -0.8}, "Sn 5p": {"electrons_per_atom": 1.7, "centre_eV": null, "lower_mark_eV": null, "upper_mark_eV": -1.0}, "S 3p": {"electrons_per_atom": 4.6, "centre_eV": -2.83, "lower_mark_eV": -5.0, "upper_mark_eV": -1.1}}, "shares_within_0.3_eV_of_the_valence_band_top_percent": {"S 3p": 62, "Sn 5s": 21, "Sn 5p": 9, "Hf 5d": 6, "the rest": 2}, "shares_within_0.3_eV_of_the_conduction_band_bottom_percent": {"Hf 5d": 69, "S 3p": 15, "Sn 5p": 5, "the rest": 11}, "shares_of_the_highest_filled_state_percent": {"S 3p": 64, "Sn 5s": 22, "Sn 5p": 7, "Hf 5d": 5, "the rest": 2}, "shares_of_the_lowest_empty_state_percent": {"Hf 5d": 70, "S 3p": 14, "Sn 5p": 3, "Sn 5s": 1, "the rest": 12}}, "ground_state": {"method": "r²SCAN+rVV10", "program": "our DFT code", "energy_above_hull_meV_per_atom": 0, "magnetic_order": "none"}, "notes_on_the_results": {"notes": ["Part of Hf 5d lies far down, among the s bands, which pull its lower mark down to −12.1 eV, and can pull its centre too, which comes out at −4.24 eV, so neither is given as a value.", "Part of Sn 5p lies far down, among the s bands, which pull its lower mark down to −12.8 eV, and can pull its centre too, which comes out at −4.22 eV, so neither is given as a value."]}, "run_times": {"this_property": ["Our DFT code, r²SCAN+rVV10 single point with density of states (20 atoms, 63 k-points, 360-point k-mesh for the density of states): 41 s on 16 vCPUs (AMD EPYC)."]}}